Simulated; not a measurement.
{"formula": "YCoB5O10", "space_group": "P2_1/c", "property": "effective masses", "method": {"name": "r²SCAN+U without spin–orbit coupling or phonons, as the bare bands' conductivity masses, averaged over each edge's carriers at 300 K", "program": "The DFT code and BoltzTraP2 26.3.1"}, "notes": ["A carrier's mass is the harmonic mean over directions.", "The distance to the next band is the least at one k-point, among the states within 0.1 eV of the edge.", "A density-of-states mass is that of one band with both spins which would hold as many carriers.", "The moments are held in their order, which a real crystal may have lost at 300 K. Another order, even of nearly the same energy, can halve or double a heavy mass.", "Values are capped at 50 mₑ. A heavier mass is only rough, and the interpolation's noise can make it far too light.", "These masses can depend strongly on the U, and with the same U two codes differed by a quarter in one of our tests. Real carriers in such a crystal may hop as small polarons, which are left out.", "Coordinates of k are in the reciprocal axes of the conventional cell.", "The remaining notes are on the crystal's structure and ground state.", "In our tests on oxides, the gap in r²SCAN with a U missed measured ones by 0.5 eV on average, and was about as often too wide as too narrow.", "r²SCAN+U can choose the wrong magnetic order, or give one to a crystal that really has none."], "caution": "Some of these results are doubtful; see the notes after them.", "structure": {"cell": {"a": 8.539, "b": 7.595, "c": 12.262, "beta": 130.3}, "sites": [["Y", "4e", 0.0564, 0.1846, 0.2405], ["Co", "4e", 0.4697, 0.5958, 0.8701], ["B", "4e", 0.085, 0.6745, 0.6035], ["B", "4e", 0.1511, 0.6006, 0.9919], ["B", "4e", 0.278, 0.0322, 0.0558], ["B", "4e", 0.3392, 0.5742, 0.2547], ["B", "4e", 0.4769, 0.1878, 0.9107], ["O", "4e", 0.0247, 0.7301, 0.9784], ["O", "4e", 0.0964, 0.1098, 0.9195], ["O", "4e", 0.1135, 0.5531, 0.8715], ["O", "4e", 0.1929, 0.7069, 0.2287], ["O", "4e", 0.2302, 0.5277, 0.6474], ["O", "4e", 0.3126, 0.0911, 0.8013], ["O", "4e", 0.3076, 0.5328, 0.1231], ["O", "4e", 0.3281, 0.6255, 0.5097], ["O", "4e", 0.4216, 0.1519, 0.4279], ["O", "4e", 0.4554, 0.1483, 0.1387]], "relaxed_in": "r²SCAN+U (U = 2.3 eV on Co)", "starting_structure": "a measured one from the Crystallography Open Database"}, "values": {"electron_mass_mₑ": "over 50", "electron_masses_by_direction_mₑ": {"at 10° from c": "over 50", "along b": "over 50", "at 10° from the normal to the bc plane": "over 50"}, "electron_density_of_states_mass_mₑ": 27, "effective_density_of_conduction_states_at_300_K_per_cm3": 3.5e+21, "conduction_bottom_at": "zone-boundary point k = (0.5, 0, 0)", "distance_to_the_next_conduction_band_of_its_spin_eV": 0.0, "distance_to_the_conduction_bottom_of_the_other_spin_eV": 2.01, "hole_mass_mₑ": "over 50", "hole_masses_by_direction_mₑ": {"along b": "over 50", "at 6° from a": "over 50", "at 6° from the normal to the ab plane": "over 50"}, "hole_density_of_states_mass_mₑ": 20, "effective_density_of_valence_states_at_300_K_per_cm3": 2.3e+21, "valence_top_at": "near k = (0.43, 0.34, −0.61)", "distance_to_the_next_valence_band_of_its_spin_eV": 0.0, "distance_to_the_valence_top_of_the_other_spin_eV": 0.1}, "ground_state": {"method": "r²SCAN+U", "program": "dft", "energy_above_hull_meV_per_atom": 0, "magnetic_order": "ferromagnetic", "kind_of_order_is_decided_in_this_method": false}, "notes_on_the_results": {"notes": ["The conduction band comes within 0.02 eV of its bottom at a point near k = (0.4, 0, −0.22) too.", "Electrons, whose edge lies at the zone-boundary point k = (0.5, 0, 0): 460 mₑ at 10° from c, 490 along b and 610 at 10° from the normal to the bc plane, with a harmonic mean of 510. Their band comes within 0.02 eV of that edge at a point near k = (0.4, 0, −0.22), where the gap counts as direct. Their density-of-states mass, that of one band with both spins which would hold as many carriers as all their valleys do, is 26.8 mₑ. At the edge's own wavevector, the next band of its spin lies 0.02 eV higher. Among the states within 0.1 eV of the edge, that vertical distance falls to zero. The other spin's edge lies about 2.01 eV higher.", "The valence band comes within 0.02 eV of its top at a point near k = (0.4, 0, −0.22) too.", "Holes, whose edge lies at a point near k = (0.43, 0.34, −0.61): 53 mₑ along b, 84 at 6° from a and 89 at 6° from the normal to the ab plane, with a harmonic mean of 71. Their band comes within 0.02 eV of that edge at a point near k = (0.4, 0, −0.22), where the gap counts as direct. Their density-of-states mass, that of one band with both spins which would hold as many carriers as all their valleys do, is 20.3 mₑ. At the edge's own wavevector, the next band of its spin lies 0.02 eV lower. Among the states within 0.1 eV of the edge, that vertical distance falls to zero. The other spin's edge lies about 0.10 eV lower.", "HSE06 puts the valence top at zone-boundary point k = (0.5, 0, 0), so the holes' masses may differ from these.", "A check of the slopes at some points suggests that the interpolation makes the electrons about 11% too heavy.", "The remaining notes are on the crystal's structure and ground state.", "The magnetic order is undecided, since the lowest states are too close to rank with confidence."], "on_the_method": {"known_error": "We have no test on magnets or on bands as narrow as its electrons' and holes', whose masses depend strongly on the functional and the U, and whose real carriers often hop as small polarons."}}, "run_times": {"this_property": ["r²SCAN+U single point with band energies, 7 runs (68 atoms, 75 k-points, spin-polarised): from 54 s (bands at 1 k-point) to 3.7 min (bands at 160 k-points) on 16 vCPUs (AMD EPYC), summing to 18 min.", "BoltzTraP2, band interpolation and Boltzmann transport (68 atoms, 16 bands, 113 irreducible k-points): 4 s on 4 vCPUs (AMD EPYC).", "Together these used 4.7 vCPU-hours."]}}